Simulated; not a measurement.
{"conductor": "MoSi2 (C11b)", "boundary": "(112)[1-10] symmetric tilt boundary", "disorientation_deg": 60, "guest": "Ta in place of Mo", "series": ["The resistance that guests add to the (112)[1-10] symmetric tilt boundary of MoSi2 (C11b)", "The resistance that Ta adds to conductors' grain boundaries"], "method": "Landauer transmission at zero bias between two semi-infinite perfect crystals, from plane-wave PAW DFT in our DFT code, in r²SCAN, PBEsol and LAK (the meta-GGA of Lebeda, Aschebrock and Kümmel), all on one structure. The junction's potential comes from a slab of 107 atoms, with about 25 Å or more of each crystal, k-points that span 38 Å or more, a Gaussian smearing of 0.1 eV and no search for lower electronic states. The program then solved that slab again with Fermi–Dirac occupations at 300 K, on k-points that it chose for an error of 1% in the resistance (784 inequivalent ones in r²SCAN, where the table of runs counts the first run's). Each crystal's potential comes from a bulk run of its own. The plane waves fade out smoothly around 450 eV in r²SCAN, 300 eV in PBEsol and 570 eV in LAK. The conductance per area, G, is averaged over the electrons' energies at 300 K, with the atoms at rest, and is summed over 1,504 inequivalent k-points in r²SCAN, which the program refined. With G₁ and G₂ the perfect crystals' ballistic conductances, the specific resistance is 1/G − (1/G₁ + 1/G₂)/2, a formula that takes the arriving electrons' directions to be randomised. 1 fΩ m² is 10⁻¹⁵ Ω m². Those sizes and methods are of the cell with 4.89 guests per nm². The clean boundary has the same cutoffs, in its own repeat.", "structure_found_by": "The clean boundary is flat, ordered and at 0 K. 1,605 trials on interatomic potentials, ranked by the learned potential PET-MAD, proposed its forms, at the crystal's own composition. r²SCAN relaxed the best in a periodic bicrystal, whose boundaries are about 14 Å apart, and this is the lowest that ended soundly, or the simplest that ties with it. It was then set between two perfect crystals at r²SCAN's lattice, which were held at the offset of that bicrystal's grains, and r²SCAN relaxed the 21 Å between them again, in a slab with about 7 Å or more of each. At 1.22 guests per nm², a learned potential proposed the guest's sites, r²SCAN relaxed 2 of them, and the lowest sound one was taken. Each denser cell starts from that site in a smaller repeat, with no new search, so it needn't be the lowest form at its coverage, and whether it would form wasn't calculated. Every cell was relaxed as a bicrystal with guests at one of its two boundaries, whose grains could part and slide, and then between perfect crystals as the clean one was. The guests are an ordered array, and not a random one. The dilute guest had no moment over 0.1 μB, so no cell has spin.", "tests": "On 15 ordered grain boundaries in 11 conductors, 25 Å of each crystal in the slab changed the resistance by at most 0.5%. Relaxing a region about 10 Å thicker around each of those boundaries changed its resistance by at most 2%. As a second code, SIESTA with TBtrans repeated 200 of our smaller ordered boundaries in PBEsol, on the same structures and by the same formula. Of those, 95 had a guest, and 183 were drawn at random. It gave no result on 2 more. Our DFT code's whole resistance differed from SIESTA's by a median 1.3%, and by at most 20%. In seven null tests, in which the guest was the host's own atom in a shaken supercell, the resistance came within 1.5% of the clean boundary's, and our margin for a real change is twice that. Without the refined run, what the guests add in the main method moved by a median 0.2% of the clean boundary's resistance, and by at most 3%, in 51 cells of 19 cases. A null test at copper's coherent twin was then 3.6% off, so without that run the margin is 7% at a boundary that reflects under a tenth. None of those 51 cells was of this crystal.", "lab_check": "We found no usable measurement of what a known amount of an impurity adds to a boundary's resistance. On elemental metals' clean boundaries this method missed its lab check, as in earlier studies, since real polycrystals resisted up to several times as much.", "the_dilute_site": {"about": "In r²SCAN, PBEsol and RPBE, on r²SCAN's structures, scaled to each method's lattice, at a fixed length and at 0 K. A negative energy favours the boundary over the guest's lowest such site in the bulk. That form was also relaxed in a larger cell, of 432 sites, and these energies count from there. In 20 tests, twice the area moved such an energy by about 0.04 eV on average (3 to 6% of the mean size), and by 0.2 eV at most. The lab check above isn't of these energies.", "sort": "in place of Mo", "distance_from_the_boundary's_plane_A": 0.0, "segregation_energy_eV": {"r²SCAN": -0.71, "PBEsol": -0.68, "RPBE": -0.65}}, "by_coverage": [{"guests_per_nm2": 1.22, "guests'_spacing_along_their_rows_and_between_those_A": [9.1, 9.1], "doubts": ["Some of these results are doubtful; see the notes after them."], "results": {"r²SCAN": {"specific_resistance_fOhm_m2": 20.9, "conductance_per_fOhm_m2": 0.03492, "perfect_crystal's_ballistic_conductance_per_fOhm_m2": 0.13, "percent_of_channels_reflected": 73.1, "program's_estimate_of_the_k_sum's_error_in_the_conductance_percent": 1.0}, "PBEsol": {"specific_resistance_fOhm_m2": 18.5, "conductance_per_fOhm_m2": 0.03938, "perfect_crystal's_ballistic_conductance_per_fOhm_m2": 0.144, "percent_of_channels_reflected": 72.7, "program's_estimate_of_the_k_sum's_error_in_the_conductance_percent": 1.0}, "LAK": {"specific_resistance_fOhm_m2": 24.9, "conductance_per_fOhm_m2": 0.02983, "perfect_crystal's_ballistic_conductance_per_fOhm_m2": 0.116, "percent_of_channels_reflected": 74.3, "program's_estimate_of_the_k_sum's_error_in_the_conductance_percent": 1.0}}, "clean_boundary's_specific_resistance_fOhm_m2": {"r²SCAN": 14.8, "PBEsol": 13.7, "LAK": 16.4}, "added_resistance_fOhm_m2": {"r²SCAN": 6.1, "PBEsol": 4.8, "LAK": 8.5}, "added_as_percent_of_the_clean": {"r²SCAN": 41, "PBEsol": 35, "LAK": 52}, "agreement": "All 3 methods with a value have it raise the resistance, by 35% to 52%.", "in_r²SCAN": {"guest's_neighbours_within_1.25_times_its_shortest_bonds_A": {"Si": [2.6, 2.6, 2.69, 2.69, 2.74, 2.74, 2.74, 2.74, 2.77, 2.77]}, "widening_over_the_clean_boundary_A": 0.02, "grains'_slide_from_the_start_A": 0.0, "largest_change_in_a_distance_under_3.5_A_from_the_start_A": 0.01, "guest's_Bader_charge_e": 1.02}, "notes_on_the_results": {"doubts": ["In r²SCAN and PBEsol and LAK this cell or the clean one lacks the second, refined self-consistent run, so their difference is less sure.", "That matters more in this crystal. ", "In the transmission's longer slab r²SCAN leaves a force of 0.11 eV/Å on a relaxed atom.", "In r²SCAN, PBEsol and LAK: a crystal has few channels. "]}}, {"guests_per_nm2": 2.44, "guests'_spacing_along_their_rows_and_between_those_A": [6.4, 6.4], "doubts": ["Some of these results are doubtful; see the notes after them."], "results": {"r²SCAN": {"specific_resistance_fOhm_m2": 32.4, "conductance_per_fOhm_m2": 0.02494, "perfect_crystal's_ballistic_conductance_per_fOhm_m2": 0.13, "percent_of_channels_reflected": 80.8, "program's_estimate_of_the_k_sum's_error_in_the_conductance_percent": 1.0}, "PBEsol": {"specific_resistance_fOhm_m2": 28.1, "conductance_per_fOhm_m2": 0.02858, "perfect_crystal's_ballistic_conductance_per_fOhm_m2": 0.144, "percent_of_channels_reflected": 80.2, "program's_estimate_of_the_k_sum's_error_in_the_conductance_percent": 1.0}, "LAK": {"specific_resistance_fOhm_m2": 39.0, "conductance_per_fOhm_m2": 0.02102, "perfect_crystal's_ballistic_conductance_per_fOhm_m2": 0.116, "percent_of_channels_reflected": 81.9, "program's_estimate_of_the_k_sum's_error_in_the_conductance_percent": 1.0}}, "clean_boundary's_specific_resistance_fOhm_m2": {"r²SCAN": 14.8, "PBEsol": 13.7, "LAK": 16.4}, "added_resistance_fOhm_m2": {"r²SCAN": 17.6, "PBEsol": 14.4, "LAK": 22.6}, "added_as_percent_of_the_clean": {"r²SCAN": 118, "PBEsol": 105, "LAK": 138}, "agreement": "All 3 methods with a value have it raise the resistance, by 105% to 138%.", "in_r²SCAN": {"guest's_neighbours_within_1.25_times_its_shortest_bonds_A": {"Si": [2.61, 2.61, 2.69, 2.69, 2.74, 2.74, 2.74, 2.75, 2.78, 2.78]}, "widening_over_the_clean_boundary_A": 0.05, "grains'_slide_from_the_start_A": 0.0, "largest_change_in_a_distance_under_3.5_A_from_the_start_A": 0.06, "guest's_Bader_charge_e": 1.02}, "notes_on_the_results": {"doubts": ["In r²SCAN and PBEsol and LAK this cell or the clean one lacks the second, refined self-consistent run, so their difference is less sure.", "That matters more in this crystal. ", "In the transmission's longer slab r²SCAN leaves a force of 0.11 eV/Å on a relaxed atom.", "In r²SCAN, PBEsol and LAK: a crystal has few channels. "]}}, {"guests_per_nm2": 4.89, "guests'_spacing_along_their_rows_and_between_those_A": [4.5, 4.5], "doubts": ["Some of these results are doubtful; see the notes after them."], "results": {"r²SCAN": {"specific_resistance_fOhm_m2": 47.0, "conductance_per_fOhm_m2": 0.01829, "perfect_crystal's_ballistic_conductance_per_fOhm_m2": 0.13, "percent_of_channels_reflected": 85.9, "program's_estimate_of_the_k_sum's_error_in_the_conductance_percent": 0.9}, "PBEsol": {"specific_resistance_fOhm_m2": 42.6, "conductance_per_fOhm_m2": 0.02018, "perfect_crystal's_ballistic_conductance_per_fOhm_m2": 0.144, "percent_of_channels_reflected": 86.0, "program's_estimate_of_the_k_sum's_error_in_the_conductance_percent": 0.9}, "LAK": {"specific_resistance_fOhm_m2": 54.6, "conductance_per_fOhm_m2": 0.01583, "perfect_crystal's_ballistic_conductance_per_fOhm_m2": 0.116, "percent_of_channels_reflected": 86.4, "program's_estimate_of_the_k_sum's_error_in_the_conductance_percent": 0.9}}, "clean_boundary's_specific_resistance_fOhm_m2": {"r²SCAN": 14.8, "PBEsol": 13.6, "LAK": 16.3}, "added_resistance_fOhm_m2": {"r²SCAN": 32.2, "PBEsol": 29.0, "LAK": 38.3}, "added_as_percent_of_the_clean": {"r²SCAN": 218, "PBEsol": 214, "LAK": 235}, "agreement": "All 3 methods with a value have it raise the resistance, by 214% to 235%.", "in_r²SCAN": {"guest's_neighbours_within_1.25_times_its_shortest_bonds_A": {"Si": [2.61, 2.61, 2.69, 2.69, 2.74, 2.74, 2.74, 2.74, 2.79, 2.79]}, "widening_over_the_clean_boundary_A": 0.1, "grains'_slide_from_the_start_A": 0.0, "largest_change_in_a_distance_under_3.5_A_from_the_start_A": 0.08, "guest's_Bader_charge_e": 1.02}, "notes_on_the_results": {"doubts": ["In the transmission's longer slab r²SCAN leaves a force of 0.11 eV/Å on a relaxed atom.", "In r²SCAN, PBEsol and LAK: a crystal has few channels. "]}}], "the_boundary": {"about": "In r²SCAN, for the clean boundary in the periodic bicrystal. A bond joins unlike atoms within 3.28 Å. An atom is disturbed if its neighbours lie, as a root mean square, over a tenth of the shortest bond from their places in either grain.", "lattice_constants_A": [3.202, 3.202, 7.818], "energy_J_m2": 1.623, "excess_volume_A3_per_A2": 0.39, "repeat's_area_A2": 20.5, "the_boundary's_plane_is": "a mirror", "disturbed_atoms_per_nm2": 34.2, "net_bonds_missing_per_nm2": 9.8, "shortest_distances_A": {"bicrystal": {"Mo–Mo": 3.16, "Mo–Si": 2.44, "Si–Si": 2.26}, "bulk": {"Mo–Mo": 3.2, "Mo–Si": 2.6, "Si–Si": 2.58}}}, "structure_at_4.89_guests_per_nm2": {"guest's_place_among_the_atoms_between_counted_from_0": 15, "repeat_in_the_plane_A": [[4.528, 0.0, 0.0], [0.0, 4.5174, 0.0]], "lower_crystal": {"fills_the_heights_below_A": 3.788, "vectors_A": [[0.0, 4.5174, 0.0], [-4.528, 0.0, 0.0], [2.264, 1.1347, 1.9591]], "atoms_A": [["Mo", 1.131, 7.336, 4.11], ["Si", 1.131, 5.067, 5.424], ["Si", 1.131, 2.839, 6.715]]}, "atoms_between_A": [["Mo", 1.131, 2.814, 4.105], ["Si", 3.395, 1.695, 4.757], ["Si", 1.131, 0.542, 5.422], ["Mo", 3.395, 3.943, 6.064], ["Si", 1.131, 2.823, 6.719], ["Si", 3.395, 1.673, 7.397], ["Mo", 1.131, 0.55, 8.005], ["Si", 3.395, 3.951, 8.691], ["Si", 1.131, 2.802, 9.36], ["Mo", 3.395, 1.677, 9.985], ["Si", 1.131, 0.544, 10.57], ["Si", 3.395, 3.939, 11.358], ["Mo", 1.131, 2.797, 11.881], ["Si", 3.395, 1.735, 12.764], ["Si", 1.131, 0.469, 13.02], ["Ta", 3.395, 3.942, 14.151], ["Si", 1.131, 0.469, 15.283], ["Si", 3.395, 1.735, 15.538], ["Mo", 1.131, 2.797, 16.422], ["Si", 3.395, 3.939, 16.944], ["Si", 1.131, 0.544, 17.733], ["Mo", 3.395, 1.677, 18.318], ["Si", 1.131, 2.802, 18.942], ["Si", 3.395, 3.951, 19.612], ["Mo", 1.131, 0.55, 20.298], ["Si", 3.395, 1.673, 20.906], ["Si", 1.131, 2.823, 21.583], ["Mo", 3.395, 3.943, 22.238], ["Si", 1.131, 0.542, 22.881], ["Si", 3.395, 1.695, 23.546], ["Mo", 1.131, 2.814, 24.197]], "upper_crystal": {"fills_the_heights_above_A": 24.515, "vectors_A": [[0.0, -4.5174, 0.0], [4.528, 0.0, 0.0], [-2.264, -1.1347, 1.9591]], "atoms_A": [["Mo", 3.395, -2.812, 18.315], ["Si", 3.395, -0.544, 19.629], ["Si", 3.395, 1.684, 20.919]]}}, "run_times": ["r²SCAN relaxation between two leads, in our DFT code (53 atoms): 12 s on one H200.", "r²SCAN relaxation of a bicrystal and its third vector, in our DFT code, 2 runs (84 to 168 atoms): 154 to 185 s each on 32 vCPUs (Intel Xeon).", "r²SCAN relaxation of a bicrystal and its third vector, in our DFT code, 2 runs (84 to 168 atoms): 9 to 12 s each on one H200.", "r²SCAN relaxation between two leads, in our DFT code, 3 runs (53 to 212 atoms): 53 to 157 s each on 32 vCPUs (AMD EPYC).", "r²SCAN transmission in our DFT code, 2 runs (107 to 428 atoms): 838 to 1,201 s each on one H100.", "PBEsol transmission in our DFT code, 3 runs (107 to 428 atoms): 87 to 756 s each on one H100.", "LAK transmission in our DFT code, 2 runs (107 to 428 atoms): 1,831 to 2,067 s each on one H100.", "r²SCAN transmission in our DFT code, 2 runs (107 to 214 atoms): 742 to 2,934 s each on 32 vCPUs (AMD EPYC, Intel Xeon).", "PBEsol transmission in our DFT code, 2 runs (107 to 214 atoms): 229 to 2,975 s each on 32 vCPUs (AMD EPYC, Intel Xeon).", "LAK transmission in our DFT code, 2 runs (107 to 214 atoms): 1,507 to 4,693 s each on 32 vCPUs (AMD EPYC, Intel Xeon).", "r²SCAN relaxation of a bicrystal and its third vector, in our DFT code, 2 runs (42 atoms): 14 to 59 s each on 16 vCPUs (AMD EPYC, Intel Xeon).", "r²SCAN transmission in our DFT code (107 atoms): 157 s on one H200.", "LAK transmission in our DFT code (107 atoms): 167 s on one H200."]}